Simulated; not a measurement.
{"formula": "Ag2MnInS4", "space_group": "I-4", "property": "electric field gradients and quadrupole couplings", "method": {"name": "r²SCAN", "program": "dft", "known_error": "In our tests on 74 crystals, none a known magnet or with a U, 83 quadrupole couplings lay typically 10% from the measured ones, but small ones can be far off, and in four salts with nearly degenerate d orbitals Fe's Mössbauer splittings were mostly 1.6 to 3 times too large."}, "notes": ["The gradients are for atoms at rest. Vzz is the tensor's principal value of largest size. A coupling is the size of eQVzz/h, for the isotope's tabulated quadrupole moment Q (Stone, IAEA, INDC(NDS)-0833, 2021). A site's number counts its element's sites in the structure's order.", "Spin–orbit coupling is left out, which can move the gradients at and beside In. In our tests it moved some heavy elements' by next to nothing, and Bi's in Bi₂Se₃ by over half.", "The gradients are those of the magnetic state, whose order, uneven filling of the orbitals or slight distortion can give a site a gradient or an asymmetry that the structure's symmetry forbids. Where it makes a site's atoms differ, the largest is given. An NQR line leaves out the hyperfine field of that order, which would split it.", "The remaining notes are on the crystal's structure and ground state.", "Without a U, r²SCAN can turn an insulating sulfide or selenide with moments into a metal, as r²SCAN did GaV₄S₈ in our tests, though most such metals had no gap in HSE06 either.", "r²SCAN can give a metal moments that are too large, or that the real one lacks, and can choose the wrong order."], "caution": "Some of these results are doubtful; see the notes after them.", "structure": {"cell": {"a": 5.762, "c": 11.118}, "sites": [["Ag", "2a", 0, 0, 0], ["Ag", "2c", 0, 0.5, 0.25], ["Mn", "2b", 0, 0, 0.5], ["In", "2d", 0, 0.5, 0.75], ["S", "8g", 0.2327, 0.2394, 0.6201]], "relaxed_in": "r²SCAN", "starting_structure": "a calculated one from the Alexandria database"}, "values": {"sites": {"Ag1": {"Vzz_1e21_V_per_m2": 2.72, "asymmetry": 0.0}, "Ag2": {"Vzz_1e21_V_per_m2": 0.97, "asymmetry": 0.0}, "Mn": {"Vzz_1e21_V_per_m2": -0.37, "asymmetry": 0.0, "isotope": "55Mn", "quadrupole_coupling_size_MHz": 2.98, "highest_NQR_line_MHz": 0.894}, "In": {"Vzz_1e21_V_per_m2": -0.97, "asymmetry": 0.0, "Vzz_axis": "along c", "isotope": "115In", "quadrupole_coupling_size_MHz": 18.1, "highest_NQR_line_MHz": 3.01}, "S": {"Vzz_1e21_V_per_m2": 4.98, "asymmetry": 0.05, "isotope": "33S", "quadrupole_coupling_size_MHz": 8.35, "highest_NQR_line_MHz": 4.18}}}, "ground_state": {"method": "r²SCAN", "program": "dft", "energy_above_hull_meV_per_atom": 45, "magnetic_order": "ferromagnetic"}, "notes_on_the_results": {"notes": ["By Löwdin's projections, In's p orbital along the axis of Vzz holds 0.53 electrons, and the two across it 0.52 each on average. These counts move charge from anions to cations, so they compare only between sites with like neighbours, and to about 0.03 electron. In our tests an imbalance of under 0.2 electron followed the gradient poorly.", "At Ag1, Ag2, Mn and S, a coarser mesh of k-points may change the gradient by up to a quarter, or by 0.04 × 10²¹ V/m² where it is small.", "The remaining notes are on the crystal's structure and ground state.", "The Mn ions lie on a symmetry axis and, by a rough count from the net moment, may have their d level partly filled. Uniform strains that split it led to no clearly lower state, but no run started from a Jahn–Teller distortion that alternates from ion to ion. So r²SCAN could have missed a gap that needs such a distortion, or an order of the orbitals or charges."]}, "run_times": {"this_property": ["r²SCAN single point with electric field gradients, 2 runs (8 atoms, spin-polarised): 53 s (1,024 k-points) and 1.8 min (2,000 k-points) on 16 vCPUs (AMD EPYC).", "r²SCAN single point (8 atoms, 432 k-points, spin-polarised): 35 s on 16 vCPUs (AMD EPYC).", "Together these used 52 vCPU-minutes."]}}